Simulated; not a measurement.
{"formula": "Pd5Zn2In", "space_group": "Pbam", "property": "optical response and colour of a metal", "method": {"name": "r²SCAN", "program": "dft", "known_error": "In our tests on 21 metals, its reflectance near 633 nm missed the measured one by 4 percentage points in the median, but by 19 to 28 in copper, TiN and AuAl₂, and in an earlier test by 38 in VN."}, "notes": ["The spectrum is that of independent particles, without local fields or spin–orbit coupling. The free electrons' damping isn't calculated, but taken as 0.1 eV. The transitions between bands are smeared by 0.1 eV, and their lifetimes, which would smooth peaks and dips, are left out.", "A reflectance is a flat surface's at normal incidence, and the colour is that of its mirror reflection in daylight. They and ε are means over polarisations. The film is free-standing and has that mean ε, and the sunlight is AM1.5G. The sphere is far smaller than the wavelength, and a value for a range is a mean over photon energy.", "The lowest plasmon is taken as the first energy at which ε₁ rises through zero with an ε₂ under 2, or under 5 if that zero is sharp."], "structure": {"cell": {"a": 5.489, "b": 10.802, "c": 4.089}, "sites": [["Pd", "2a", 0, 0, 0], ["Pd", "4g", 0.0749, 0.2566, 0], ["Pd", "4h", 0.207, 0.6179, 0.5], ["Zn", "4h", 0.1799, 0.8611, 0.5], ["In", "2c", 0, 0.5, 0]], "relaxed_in": "r²SCAN", "starting_structure": "a calculated one from the Alexandria database"}, "values": {"unscreened_plasma_energy_of_free_electrons_eV": 4.6, "least_unscreened_plasma_energy_over_polarisations_eV": 4.3, "polarisation_of_plasmon_and_onset": "along b", "lowest_plasmon_eV": null, "interband_onset_eV": null, "reflectance_percent": {"450 nm": 57, "550 nm": 64, "633 nm": 68, "650 nm": 69}, "permittivity_at_633_nm": {"ε1": -13, "ε2": 19}, "interband_ε2": {"0.5 eV": 34, "0.75 eV": 34, "1 eV": 41, "1.25 eV": 44, "1.5 eV": 41, "2 eV": 18, "3 eV": 8.8, "5 eV": 5.4}, "plasmonic_quality_−ε1/ε2_at_633_nm": 0.68, "colour_CIELAB": {"L*": 84, "a*": 1, "b*": 6, "C*": 6}, "sunlight_absorbed_by_an_opaque_piece_percent": 34, "daylight_through_a_10_nm_film_percent": 26, "width_of_hyperbolic_range_eV": 0.0, "absorption_of_a_small_sphere_in_water_um2_per_um3": {"400 to 700 nm": 20, "700 to 1350 nm": 3.4}, "mean_interband_ε2_from_800_to_2500_nm": 39}, "ground_state": {"method": "r²SCAN", "program": "dft", "energy_above_hull_meV_per_atom": 50, "magnetic_order": "none"}, "notes_on_the_results": {"notes": ["The free electrons' plasma energy is 4.60 eV (4.4 along a, 5.1 along b and 4.3 along c). The plasmon is given for light polarised along b, where the crystal conducts best. That polarisation's ε₁ first rises through zero at 0.95 eV, but with an ε₂ of 47 that is too damped to count as a plasmon. That polarisation has no plasmon up to 24 eV.", "Up to 8 eV, the mean ε₂ of the transitions between bands has a local peak of 44 at 1.3 eV. For light polarised along b, the ε₂ of the transitions between bands is already over 1 at 0.3 eV, the lowest energy that is looked at, so no onset is given.", "At 633 nm, depending on the polarisation, it reflects 67% along a, 70% along b and 68% along c, a contrast of 2 points by the unrounded values.", "The absorption of a small sphere of it in water has no strong, clear peak between 0.5 and 5 eV, but rises to 73 μm² per μm³ by 5 eV. The sphere's plasmon needs ε₁ near −3.5 and a small ε₂.", "From 0.81 eV to 1.39 eV, ε₁ is negative for one polarisation and positive for another, and that is the widest of several such stretches. But to count as hyperbolic it has to be larger in size than ε₂ in both, and no such range is 0.05 eV wide. Within that stretch it comes nearest at 1.26 eV, where ε is −1.9 + 41i along a, −9.6 + 46i along b and 10 + 48i along c.", "The remaining notes are on the crystal's structure and ground state.", "The crystal lies 50 meV per atom above another structure of this formula, one built by analogy with a form of Pd₅Zn₂Tl, in space group I4/mmm."]}, "run_times": {"this_property": ["r²SCAN single point with independent-particle optics (16 atoms, 240 k-points, 120-point k-mesh for the optics, 254 bands, k·p interpolation between the k-points): 3.5 min on 4 vCPUs (Intel Xeon)."]}}